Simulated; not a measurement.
{"material": "amorphous SiO₂/largely crystalline HfO₂ with an oxide layer of 75% Tb and 25% P", "family": "dipole layers between amorphous silica and largely crystalline hafnia", "design": {"dopant": "Tb", "codopant": "P", "share": 25}, "added_cations_1e14_per_cm2": {"P": 1.81, "Tb": 5.44}, "method": "Learned potentials made this structure. NEP89 quenched the two films, and PET-MAD relaxed them, and then, with every mass set to 25 u, melted the middle of the stack at 5000 K, held it at 3200 K for 4.5 ps, cooled it to 1400 K in 9 ps and then to 100 K, and relaxed it. r²SCAN in our DFT code at 500 eV (PAW, Γ point, dipole correction) then relaxed it for up to 12 steps, towards 0.12 eV/Å. Atoms tagged 0 stayed where the potentials put them, and those tagged 2 moved as one body. The undoped stacks' and crystalline oxides' values were calculated beforehand in our DFT code, with the same PAW files. A threshold shift is the vacuum step of a blank, which is the same stack with a layer of HfO₂, less this stack's. The learned potential is poor for open 4f shells, so it melted Y in place of Tb, and only the DFT relaxation tells the two apart. There Tb is trivalent, with its 4f electrons held in the core, so their levels are left out of the gap. In trials with P alone, no chain of bonds joined the silica to the hafnia in 3 of 16 cells. The shift of such a cell is that of two separate faces with the oxide between them, and not of a bonded gate stack.", "check_against_measurements": "This method missed its check: for six elements, differences between mean shifts were 0.32 V off, where 0.25 was allowed and predicting no change gives 0.44. That supports a large change's direction, and not its size. The other quantities are unchecked. No measured shift was compared for P. No measured shift was compared for Tb.", "limits": "There is no silicon channel, gate metal or fixed charge, and the layer was put at the interface by hand. The potentials have no explicit long-range electrostatics. PET-MAD's energies favour large dipoles more than r²SCAN's do, so it probably exaggerates differences between layers. The slab's free faces can set its gap. The melt's height is fixed by an assumed volume for each oxide, which the added thickness mostly repeats.", "note": "This is one small glass. Its step scatters from glass to glass by 0.6 to 1.2 V, depending on the layer, so only the mean of many is a prediction. A state's shares are as our DFT code divides it among the atoms, and another division would give other shares.", "caution": "Some of these results are doubtful; see the notes after them.", "zero_of_the_shifts": "The blank only adds HfO₂ to HfO₂, which should shift nothing, yet its vacuum step lies 0.26 ± 0.05 V from that of the stack with no layer, for an unknown cause. So the zero of these shifts is unsure by about that much, and those from the blank were mostly more negative than the measured ones.", "threshold_shift_of_all_cells_V": {"mean": -0.314, "standard_error": 0.079, "cells": 126, "mean_from_the_stack_with_no_layer": -0.048}, "r2SCAN": {"vacuum_step_hafnia_less_silica_eV": -1.678, "slab_gap_eV": 4.243, "highest_filled_state_shares": {"O": 0.94, "Si": 0.01, "Hf": 0.03, "Tb": 0.01, "P": 0.0}, "lowest_empty_state_shares": {"O": 0.39, "Si": 0.0, "Hf": 0.6, "Tb": 0.0, "P": 0.0}, "threshold_shift_V": -0.024, "largest_force_left_eV_per_angstrom": 0.112, "dopants": {"P": {"effective_coordination_number": 3.93, "oxygen_bond_angstrom": 1.535, "share_of_its_oxygens_on_Si": 0.0, "share_of_its_oxygens_on_Hf": 0.5}, "Tb": {"effective_coordination_number": 4.94, "oxygen_bond_angstrom": 2.264, "share_of_its_oxygens_on_Si": 0.57, "share_of_its_oxygens_on_Hf": 0.3}}, "Si_O_Si_bridges": 41, "oxygens_on_one_Si": 14, "O_O_bonds": 0}, "structure_from_the_learned_potentials": {"cell_angstrom": [10.5, 10.5, 29.0], "elements": "O O O O O Si Si Si Si O Si Si O O O O O O O O Si Si O O Si Si O O O O Si O O Si Si O O Si O O Si Si Si Si O Si O O O O O O Si Si O O O Si O O O O O Si O O O O O Si O O Hf O Hf Hf Hf Hf O O O O O O O O O O O Hf O O O O O O O O O O O O O O Hf Hf Hf O O O O O Hf Hf Hf O O O O O Hf Hf Hf Hf Hf Hf O Hf O Hf Hf O O O O O Hf Hf O O Hf O O O O O O O O O O O Tb O Tb P O O Tb Tb O P O Tb O Tb", "tags": "0110100111100100111001010110001111000011111110111000011100000000001110012211112111212112212221211212122112122121212112121221222211221111212221121111111111111111111111", "positions_angstrom": [[1.5, 6.109, 8.356], [0.101, 1.536, 11.369], [0.114, 9.276, 11.384], [9.453, 1.032, 5.029], [1.0, 8.759, 15.006], [4.208, 8.184, 6.034], [9.647, 2.476, 5.824], [1.092, 7.464, 15.96], [0.102, 7.593, 11.272], [4.131, 10.082, 10.708], [8.091, 4.506, 9.241], [3.072, 6.487, 8.223], [7.533, 4.379, 7.726], [9.615, 7.194, 12.516], [8.498, 3.562, 5.411], [2.8, 2.696, 7.348], [2.47, 1.844, 9.69], [2.423, 2.247, 12.289], [5.201, 8.138, 12.042], [9.347, 2.106, 7.387], [7.524, 4.675, 6.139], [0.831, 2.012, 12.761], [7.769, 8.031, 7.468], [2.504, 4.361, 10.763], [6.704, 9.218, 7.498], [10.428, 6.345, 8.551], [10.108, 7.098, 16.501], [3.265, 4.152, 5.264], [8.193, 6.123, 5.755], [9.105, 8.671, 5.228], [3.052, 2.826, 10.875], [4.699, 2.913, 10.78], [9.243, 0.349, 9.523], [6.317, 2.538, 10.838], [9.963, 10.041, 5.541], [0.976, 9.902, 5.021], [5.645, 8.907, 6.313], [2.952, 1.328, 8.213], [6.303, 0.904, 10.54], [0.759, 0.7, 13.752], [4.955, 6.896, 13.069], [4.224, 9.428, 12.176], [9.763, 0.2, 11.037], [2.842, 5.922, 11.096], [9.667, 4.93, 8.822], [2.338, 2.895, 5.792], [8.635, 0.057, 12.203], [3.55, 6.586, 9.782], [6.399, 6.264, 13.362], [3.351, 7.867, 7.388], [0.69, 3.065, 5.66], [9.98, 10.101, 7.163], [4.397, 5.188, 5.902], [5.254, 10.497, 9.649], [5.96, 9.226, 8.95], [3.831, 5.934, 12.395], [5.934, 4.643, 5.699], [2.359, 10.478, 5.636], [3.961, 5.355, 7.471], [3.424, 9.337, 5.214], [2.252, 0.192, 7.268], [2.692, 1.472, 5.042], [4.458, 0.77, 8.477], [8.807, 7.499, 6.361], [10.143, 7.243, 7.224], [4.354, 6.725, 5.287], [10.064, 7.321, 9.79], [7.426, 3.07, 9.769], [7.75, 5.454, 10.485], [9.003, 0.622, 7.944], [7.481, 0.161, 7.515], [1.493, 6.774, 11.436], [3.982, 5.0, 23.55], [5.132, 3.249, 23.975], [8.816, 8.665, 20.01], [5.487, 3.076, 18.668], [10.401, 6.392, 18.36], [2.211, 8.452, 19.282], [10.382, 3.259, 23.979], [9.347, 2.574, 16.664], [6.348, 4.958, 18.404], [2.022, 10.273, 20.095], [2.69, 3.257, 23.926], [4.894, 10.402, 13.351], [5.452, 5.0, 22.161], [9.259, 3.305, 19.86], [0.15, 8.397, 18.968], [5.451, 8.502, 22.158], [10.378, 10.258, 23.974], [6.132, 8.435, 15.358], [7.937, 10.256, 23.924], [7.979, 8.506, 21.967], [5.453, 1.503, 22.156], [5.62, 9.808, 16.597], [2.687, 10.254, 23.921], [4.45, 8.654, 19.009], [6.605, 6.541, 20.379], [2.731, 1.509, 21.966], [1.373, 5.043, 18.155], [2.729, 8.507, 21.962], [9.24, 6.578, 20.04], [5.129, 10.252, 23.971], [5.127, 6.75, 23.973], [7.28, 8.528, 18.715], [5.706, 6.965, 18.72], [1.317, 10.258, 22.448], [2.783, 1.648, 19.847], [7.98, 5.004, 21.969], [10.378, 6.755, 23.975], [1.573, 6.063, 15.27], [7.935, 6.759, 23.924], [7.684, 1.21, 15.372], [6.571, 3.253, 22.449], [8.445, 1.526, 19.981], [1.321, 3.259, 22.45], [6.883, 10.483, 20.323], [5.247, 4.985, 15.66], [7.982, 1.508, 21.968], [4.673, 1.175, 18.948], [7.939, 3.256, 23.926], [2.561, 4.917, 19.794], [3.98, 8.502, 23.547], [9.23, 8.505, 23.552], [8.051, 4.889, 19.776], [6.567, 6.752, 22.45], [9.233, 5.005, 23.553], [2.686, 6.757, 23.917], [3.985, 1.502, 23.55], [1.688, 6.749, 20.252], [7.055, 5.1, 16.286], [6.568, 10.254, 22.449], [0.202, 8.507, 22.162], [6.758, 3.095, 20.237], [1.558, 3.188, 20.348], [7.634, 9.17, 14.339], [4.01, 3.461, 19.903], [9.234, 1.508, 23.553], [5.87, 10.071, 18.575], [0.203, 1.511, 22.162], [2.731, 5.002, 21.964], [1.316, 6.756, 22.446], [9.597, 10.474, 20.126], [2.753, 9.111, 12.67], [0.201, 5.006, 22.16], [1.976, 3.364, 15.908], [6.527, 7.058, 16.748], [2.093, 7.76, 17.268], [3.906, 5.983, 18.604], [8.803, 5.246, 17.846], [2.042, 1.791, 17.934], [7.664, 1.106, 17.976], [6.887, 2.809, 12.338], [8.057, 5.256, 12.596], [6.846, 3.042, 16.848], [10.449, 4.205, 15.408], [2.794, 2.338, 16.71], [3.321, 1.219, 15.86], [0.138, 3.311, 13.436], [3.314, 5.358, 16.43], [6.919, 0.782, 13.35], [4.499, 7.6, 14.512], [7.968, 1.961, 16.651], [8.42, 4.879, 14.835], [9.702, 9.176, 13.672], [3.951, 3.251, 17.237], [2.583, 10.219, 14.429]]}, "structure_after_r2SCAN": {"cell_angstrom": [10.5, 10.5, 29.0], "elements": "O O O O O Si Si Si Si O Si Si O O O O O O O O Si Si O O Si Si O O O O Si O O Si Si O O Si O O Si Si Si Si O Si O O O O O O Si Si O O O Si O O O O O Si O O O O O Si O O Hf O Hf Hf Hf Hf O O O O O O O O O O O Hf O O O O O O O O O O O O O O Hf Hf Hf O O O O O Hf Hf Hf O O O O O Hf Hf Hf Hf Hf Hf O Hf O Hf Hf O O O O O Hf Hf O O Hf O O O O O O O O O O O Tb O Tb P O O Tb Tb O P O Tb O Tb", "tags": "0110100111100100111001010110001111000011111110111000011100000000001110012211112111212112212221211212122112122121212112121221222211221111212221121111111111111111111111", "positions_angstrom": [[1.5, 6.109, 8.356], [0.24, 1.45, 11.366], [0.161, 9.246, 11.327], [9.453, 1.032, 5.029], [1.026, 8.58, 14.944], [4.208, 8.184, 6.034], [9.647, 2.476, 5.824], [1.189, 7.208, 15.759], [0.159, 7.577, 11.236], [4.067, 9.986, 10.611], [8.104, 4.452, 9.227], [3.072, 6.487, 8.223], [7.533, 4.379, 7.726], [9.67, 7.193, 12.487], [8.498, 3.562, 5.411], [2.8, 2.696, 7.348], [2.462, 1.795, 9.685], [2.548, 2.195, 12.271], [5.069, 7.947, 11.879], [9.347, 2.106, 7.387], [7.524, 4.675, 6.139], [0.984, 1.893, 12.767], [7.769, 8.031, 7.468], [2.468, 4.288, 10.678], [6.704, 9.218, 7.498], [10.426, 6.321, 8.536], [10.244, 6.736, 16.322], [3.265, 4.152, 5.264], [8.193, 6.123, 5.755], [9.105, 8.671, 5.228], [3.079, 2.784, 10.836], [4.716, 2.91, 10.674], [9.267, 0.368, 9.515], [6.314, 2.49, 10.805], [9.963, 10.041, 5.541], [0.976, 9.902, 5.021], [5.645, 8.907, 6.313], [2.952, 1.328, 8.213], [6.264, 0.84, 10.542], [0.942, 0.565, 13.741], [4.874, 6.776, 12.985], [4.144, 9.269, 12.037], [9.835, 0.179, 11.003], [2.833, 5.824, 11.046], [9.676, 4.898, 8.813], [2.338, 2.895, 5.792], [8.696, 0.05, 12.15], [3.564, 6.54, 9.775], [6.4, 6.381, 13.393], [3.351, 7.867, 7.388], [0.69, 3.065, 5.66], [9.98, 10.101, 7.163], [4.397, 5.188, 5.902], [5.228, 10.453, 9.622], [5.966, 9.193, 8.944], [3.832, 5.73, 12.343], [5.934, 4.643, 5.699], [2.359, 10.478, 5.636], [3.961, 5.355, 7.471], [3.424, 9.337, 5.214], [2.252, 0.192, 7.268], [2.692, 1.472, 5.042], [4.458, 0.77, 8.477], [8.807, 7.499, 6.361], [10.143, 7.243, 7.224], [4.354, 6.725, 5.287], [10.058, 7.279, 9.787], [7.456, 3.007, 9.754], [7.726, 5.411, 10.448], [9.003, 0.622, 7.944], [7.481, 0.161, 7.515], [1.507, 6.696, 11.402], [4.13, 4.663, 23.274], [5.28, 2.912, 23.699], [8.944, 8.348, 19.74], [5.613, 2.743, 18.431], [10.559, 6.068, 18.186], [2.374, 8.118, 19.057], [10.53, 2.922, 23.703], [9.459, 2.296, 16.506], [6.464, 4.627, 18.126], [2.173, 9.948, 19.819], [2.838, 2.92, 23.65], [4.872, 10.167, 13.224], [5.6, 4.663, 21.885], [9.398, 2.978, 19.634], [0.296, 8.077, 18.731], [5.599, 8.165, 21.882], [10.526, 9.921, 23.698], [6.214, 8.104, 15.101], [8.084, 9.919, 23.648], [8.126, 8.169, 21.691], [5.601, 1.166, 21.88], [5.722, 9.495, 16.35], [2.835, 9.916, 23.645], [4.58, 8.342, 18.77], [6.737, 6.205, 20.112], [2.879, 1.172, 21.69], [1.517, 4.722, 17.867], [2.877, 8.17, 21.686], [9.364, 6.259, 19.824], [5.277, 9.915, 23.695], [5.275, 6.413, 23.697], [7.408, 8.201, 18.437], [5.834, 6.65, 18.469], [1.465, 9.921, 22.172], [2.912, 1.323, 19.556], [8.128, 4.667, 21.693], [10.526, 6.418, 23.699], [1.681, 5.867, 14.99], [8.083, 6.422, 23.648], [7.919, 0.868, 15.152], [6.718, 2.916, 22.173], [8.593, 1.198, 19.714], [1.468, 2.922, 22.174], [7.03, 10.14, 20.057], [5.326, 4.639, 15.278], [8.13, 1.171, 21.692], [4.796, 0.856, 18.663], [8.087, 2.919, 23.65], [2.711, 4.578, 19.511], [4.128, 8.164, 23.271], [9.378, 8.168, 23.276], [8.19, 4.555, 19.506], [6.714, 6.415, 22.174], [9.381, 4.668, 23.277], [2.834, 6.42, 23.641], [4.133, 1.165, 23.274], [1.794, 6.39, 19.983], [7.064, 4.756, 16.018], [6.716, 9.917, 22.173], [0.349, 8.17, 21.886], [6.903, 2.776, 19.973], [1.695, 2.856, 20.062], [7.674, 8.933, 14.137], [4.159, 3.124, 19.69], [9.382, 1.17, 23.277], [5.996, 9.745, 18.308], [0.351, 1.174, 21.886], [2.879, 4.665, 21.688], [1.463, 6.419, 22.17], [9.741, 10.149, 19.877], [2.682, 8.972, 12.559], [0.349, 4.669, 21.884], [2.134, 3.168, 15.658], [6.571, 6.713, 16.498], [2.248, 7.453, 17.038], [4.031, 5.704, 18.383], [8.98, 4.904, 17.629], [2.213, 1.505, 17.622], [7.78, 0.784, 17.735], [6.831, 2.688, 12.316], [8.154, 5.457, 12.546], [6.936, 2.685, 16.564], [10.536, 4.065, 15.382], [2.968, 2.159, 16.446], [3.609, 1.117, 15.578], [0.26, 3.159, 13.438], [3.432, 5.171, 16.144], [6.866, 0.642, 13.198], [4.371, 7.446, 14.426], [8.108, 1.648, 16.426], [8.491, 4.687, 14.643], [9.77, 9.215, 13.657], [4.052, 3.098, 17.073], [2.729, 9.936, 14.43]]}, "notes_on_the_results": {"known_limit": "Where our DFT code holds a lanthanide's 4f shell in the core, it uses pslibrary's PAW files with an added f projector. That projector was set by agreement with VASP, so a repeat in VASP isn't wholly independent. "}, "run_times": ["melt and quench of 2 cells with the learned potential PET-MAD, 64 runs (166 atoms): 2,420 to 5,360 s each on 4 vCPUs (AMD EPYC, Intel Xeon).", "r²SCAN relaxation in our DFT code, 128 runs (166 atoms): 146 to 1,028 s each on 16 vCPUs (AMD EPYC, Intel Xeon).", "HSE06 single point in our DFT code, 4 runs (166 atoms): 544 to 955 s each on 16 vCPUs (AMD EPYC, Intel Xeon)."]}